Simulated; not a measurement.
{"formula": "Nb5Mo", "space_group": "Cmmm", "property": "core-level binding energy in X-ray photoemission", "of": {"line": "Mo 3d5/2"}, "method": {"name": "HSE06 without the valence electrons' spin–orbit coupling, with a core electron lifted to the Fermi level on one atom in a supercell of 54 atoms, and the valence electrons relaxed (ΔSCF)", "program": "dft", "known_error": "In our tests without moments, this calculation in HSE06 put 15 measured lines of elements past Ti too low by 0.4 to 2.8 eV, so only differences between one element's crystals should be set against measurements."}, "notes": ["The energies are the calculation's own, with no measured line to set their scale. In the supercell, the DFT code's search for a lower state of the electrons was off. Satellites, vibrations and surfaces are left out."], "caution": "The crystal's structure or ground state is in some doubt; see the notes after the results.", "values": {"binding_energy_from_the_fermi_level_eV": 225.87, "counted_from": "the Fermi level"}, "structure": {"cell": {"a": 4.602, "b": 14.012, "c": 3.266}, "sites": [["Nb", "2a", 0, 0, 0], ["Nb", "4i", 0, 0.3384, 0], ["Nb", "4j", 0, 0.1678, 0.5], ["Mo", "2c", 0.5, 0, 0.5]], "relaxed_in": "r²SCAN", "starting_structure": "a calculated one from the Alexandria database"}, "ground_state": {"method": "r²SCAN", "program": "dft", "energy_above_hull_meV_per_atom": 13, "magnetic_order": "none"}, "notes_on_the_results": {"notes": ["The same calculation in plain r²SCAN gives 227.52 eV. Part of that difference is the core's own, and alike in all of the element's crystals.", "The remaining notes are on the crystal's structure and ground state.", "Another structure of this formula, one from Alexandria in space group P4/mmm, lies 6 meV per atom below the crystal."]}, "run_times": {"this_property": ["HSE06 single point (6 atoms, 288 k-points): 12 s on 16 vCPUs (AMD EPYC).", "HSE06 ΔSCF core-level binding energy from a ground state and a spin-polarised core-hole run (54 atoms, 32 k-points): 81 min on 32 vCPUs (Intel Xeon).", "r²SCAN single point (6 atoms, 288 k-points): 8 s on 4 vCPUs (Intel Xeon).", "r²SCAN ΔSCF core-level binding energy from a ground state and a spin-polarised core-hole run (54 atoms, 32 k-points): 3.0 min on 16 vCPUs (Intel Xeon).", "Together these used 44 vCPU-hours."]}}